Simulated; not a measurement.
{"formula": "YScAu", "space_group": "Pnma", "property": "Mössbauer parameters", "of": {"nucleus": "197Au"}, "method": {"name": "r²SCAN", "program": "dft", "known_error": "Those of linear gold(I) were 11 to 38% too small, and those of square-planar gold(III) up to 1.9 mm/s off, most of all where the measured one is near zero."}, "notes": ["Spin–orbit coupling is left out, which can move the gradients at and beside Au. In our tests it moved some heavy elements' by next to nothing, and Bi's in Bi₂Se₃ by over half.", "The line was fitted to shifts from −1.47 to +2.45 mm/s, so one outside that range may be further off."], "caution": "The crystal's structure or ground state is in some doubt; see the notes after the results.", "values": {"sites": {"Au": {"isomer_shift_mm_per_s": null, "quadrupole_splitting_mm_per_s": 2.96, "Vzz_1e21_V_per_m2": 26.3, "asymmetry": 0.62, "Vzz_axis": "at 20° to its shortest bond (to Sc)"}}}, "structure": {"cell": {"a": 7.055, "b": 4.773, "c": 8.472}, "sites": [["Y", "4c", 0.0209, 0.25, 0.1785], ["Sc", "4c", 0.142, 0.25, 0.5767], ["Au", "4c", 0.258, 0.25, 0.8967]], "relaxed_in": "r²SCAN", "starting_structure": "a guess, made by putting other elements into another crystal's structure, and relaxing or resizing it with learned potentials"}, "ground_state": {"method": "r²SCAN", "program": "dft", "energy_above_hull_meV_per_atom": 0, "magnetic_order": "none"}, "notes_on_the_results": {"notes": ["The parameters are for atoms at rest. Velocities are for the γ ray of 77.3 keV. The splitting has the sign of eQVzz, for the ground level's tabulated quadrupole moment Q of +547 mb (Stone, IAEA, INDC(NDS)-0833, 2021).", "At Au the isomer shift comes out as +6.53 mm/s.", "By Löwdin's projections in the DFT code, Au's d orbitals hold 9.50 electrons, and dxy + dx²−y² − (dxz + dyz)/2 − dz² is 0.00, with z along the axis of Vzz. These counts move charge from anions to cations, so they compare only between sites with like neighbours, and to about 0.03 electron. A positive imbalance makes Vzz more positive, but uneven p orbitals, which aren't counted, often outweigh it.", "The isomer shift is against a source in Pt, from the density at the nucleus by a straight line that is fitted to the measured shifts of 12 sites. It misses those by nearly a fifth of their range, so the shift isn't given as a value.", "The remaining notes are on the crystal's structure and ground state.", "Learned potentials relaxed some other structures of this formula and put them higher, and DFT didn't calculate them, so one may still be lower."]}, "run_times": {"this_property": ["r²SCAN single point with electric field gradients (12 atoms, 672 k-points): 3.4 min on 4 vCPUs (Intel Xeon).", "r²SCAN single point with electric field gradients on a coarser k-mesh as a check (12 atoms, 320 k-points): 68 s on 4 vCPUs (Intel Xeon).", "r²SCAN single point (12 atoms, 320 k-points): 19 s on 16 vCPUs (Intel Xeon).", "Together these used 23 vCPU-minutes."]}}